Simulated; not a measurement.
{"series": "Reduction of W(VI) with 2 × L, at a net charge of −1, to W(V), with no proton", "what_changes": "the ligand L", "about": "These values are gathered from the members' own records, and the series may have further members that aren't given here. A pair of members is compared in the methods that have both. The methods disagree on it if two put it in opposite orders, each by more than any stated margin, and it's otherwise too close to tell if one is within that margin. Signs are counted likewise. A percentage is null where the mean size is within the margin. Agreement between methods doesn't show that they're right.", "quantities": [{"quantity": "standard potential against the hydrogen electrode, in V, with 12 outer waters", "methods_and_checks": ["Single points in def2-TZVPD and SMD water, with any CCSD(T) in a local approximation (DLPNO) and near its basis limit, on B3LYP-D4's structures and vibrations of the lowest forms that a learned potential proposed, at 25 °C. Any CCSD(T) has ωB97M-V's outer waters. All methods share their arrangements, which scatter by about 6 kJ/mol a solute, so small differences between members may be chance. Against 76 potentials that were measured, or follow from measured constants, ωB97M-V's values with 12 outer waters were 0.20 V off on average (34% of their mean size), with a mean error of +0.12. The other methods' average misses were: PBE0-D3(BJ) 0.19, r²SCAN-D4 0.31, CCSD(T) 0.08 (on 12). Between like-charged cases that differ only in the ion or the ligand, the 104 changes were off by 35% of their measured mean size, and 96% of the 83 of 0.2 V or more had the right sign. Within one oxidation state, the 46 changes were off by 14% of their measured mean size, and 100% of the 35 of 0.2 V or more had the right sign. The check of ωB97M-V, whose marks were 0.3 V, 50% and 85%, was passed."], "members": [{"member": "chloride", "note": "[WO₂Cl₂(OH)(H₂O)]⁻ + e⁻ ⇌ [WOCl₂(OH)₃]²⁻.", "ωB97M-V": -0.5, "PBE0-D3(BJ)": -0.54, "r²SCAN-D4": -0.73}, {"member": "fluoride", "note": "[WO₂F₂(OH)(H₂O)]⁻ + e⁻ ⇌ [WOF₂(OH)₃]²⁻.", "ωB97M-V": -0.7, "PBE0-D3(BJ)": -0.79, "r²SCAN-D4": -1.04}], "agreement": {"margin": 0.05, "all methods": {"on_each_member's_sign": {"agree": 2, "disagree": 0}, "on_each_pair's_order": {"agree": 1, "disagree": 0}}, "PBE0-D3(BJ) against ωB97M-V": {"on_each_member's_sign": {"agree": 2, "disagree": 0}, "on_each_pair's_order": {"agree": 1, "disagree": 0}, "mean_difference": -0.065, "mean_absolute_difference_as_percent_of_the_mean_size": 10.8, "mean_absolute_difference_in_changes_between_members_as_percent_of_their_mean_size": 25.0}, "r²SCAN-D4 against ωB97M-V": {"on_each_member's_sign": {"agree": 2, "disagree": 0}, "on_each_pair's_order": {"agree": 1, "disagree": 0}, "mean_difference": -0.285, "mean_absolute_difference_as_percent_of_the_mean_size": 47.5, "mean_absolute_difference_in_changes_between_members_as_percent_of_their_mean_size": 55.0}}}, {"quantity": "standard potential against the hydrogen electrode, in V, with no outer waters", "methods_and_checks": ["Single points in def2-TZVPD and SMD water, with any CCSD(T) in a local approximation (DLPNO) and near its basis limit, on B3LYP-D4's structures and vibrations of the lowest forms that a learned potential proposed, at 25 °C. Each species' form was chosen by ωB97M-V, allowing for outer waters, and so needn't be its lowest without them, or in another method. Against 76 potentials that were measured, or follow from measured constants, ωB97M-V's values with no outer waters were 0.47 V off on average (83% of their mean size), with a mean error of +0.43. The other methods' average misses were: PBE0-D3(BJ) 0.36, r²SCAN-D4 0.27, LC-ωPBE-D3(BJ) 0.44, CCSD(T) 0.29 (on 12). Between like-charged cases that differ only in the ion or the ligand, the 104 changes were off by 29% of their measured mean size, and 99% of the 83 of 0.2 V or more had the right sign. Within one oxidation state, the 46 changes were off by 18% of their measured mean size, and 100% of the 35 of 0.2 V or more had the right sign. The check of ωB97M-V, whose marks were 0.3 V, 50% and 85%, was missed."], "members": [{"member": "chloride", "note": "[WO₂Cl₂(OH)(H₂O)]⁻ + e⁻ ⇌ [WOCl₂(OH)₃]²⁻.", "ωB97M-V": -0.63, "PBE0-D3(BJ)": -0.91, "r²SCAN-D4": -1.09, "LC-ωPBE-D3(BJ)": -0.72}, {"member": "fluoride", "note": "[WO₂F₂(OH)(H₂O)]⁻ + e⁻ ⇌ [WOF₂(OH)₃]²⁻.", "ωB97M-V": -1.01, "PBE0-D3(BJ)": -1.29, "r²SCAN-D4": -1.52, "LC-ωPBE-D3(BJ)": -1.08}], "agreement": {"margin": 0.05, "all methods": {"on_each_member's_sign": {"agree": 2, "disagree": 0}, "on_each_pair's_order": {"agree": 1, "disagree": 0}}, "PBE0-D3(BJ) against ωB97M-V": {"on_each_member's_sign": {"agree": 2, "disagree": 0}, "on_each_pair's_order": {"agree": 1, "disagree": 0}, "mean_difference": -0.28, "mean_absolute_difference_as_percent_of_the_mean_size": 34.1, "mean_absolute_difference_in_changes_between_members_as_percent_of_their_mean_size": 0.0}, "r²SCAN-D4 against ωB97M-V": {"on_each_member's_sign": {"agree": 2, "disagree": 0}, "on_each_pair's_order": {"agree": 1, "disagree": 0}, "mean_difference": -0.485, "mean_absolute_difference_as_percent_of_the_mean_size": 59.1, "mean_absolute_difference_in_changes_between_members_as_percent_of_their_mean_size": 13.2}, "LC-ωPBE-D3(BJ) against ωB97M-V": {"on_each_member's_sign": {"agree": 2, "disagree": 0}, "on_each_pair's_order": {"agree": 1, "disagree": 0}, "mean_difference": -0.08, "mean_absolute_difference_as_percent_of_the_mean_size": 9.8, "mean_absolute_difference_in_changes_between_members_as_percent_of_their_mean_size": 5.3}}}]}